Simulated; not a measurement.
{"formula": "Zn2SnSe4", "space_group": "I-4", "property": "point defect", "of": {"defect": "F on Se's site"}, "method": {"name": "r²SCAN+rVV10 supercell at one k-point, searched from several starting structures in PBEsol, corrected for its size, and set against HSE06's band edges", "program": "VASP 6.6.1, with our DFT code for the band edges and the permittivity, and pydefect 0.10.1 for the correction"}, "notes": ["Charges from +1 to −1 were calculated, in a supercell of 56 atoms whose images lie 11.2 Å apart. There, at one mean-value k-point, away from Γ, VASP relaxed eleven defect structures with PBEsol, and then, with r²SCAN+rVV10, the best at each charge that the defect held. A relaxation stops, often at its first step in the second functional, once it is predicted to gain under 4 meV more in the first or 8 meV in the second, and that gain is counted. One that runs out of steps may have up to 50 meV left. The size correction (after Kumagai and Oba) uses a static permittivity of 10.3 to 10.5 by axis.", "F₂ is taken as no richer than at 1000 K and 1 bar, and all else is at 0 K.", "The remaining notes are on the crystal's structure and ground state.", "The gap in r²SCAN+rVV10 is typically 20 to 30% too narrow, by our tests.", "With spin–orbit coupling a gap in r²SCAN+rVV10 is usually too narrow, so it needn't be nearer the real one than the gap without."], "caution": "Some of these results are doubtful; see the notes after them.", "structure": {"cell": {"a": 5.586, "c": 11.244}, "sites": [["Zn", "2a", 0, 0, 0], ["Zn", "2c", 0, 0.5, 0.25], ["Sn", "2b", 0, 0, 0.5], ["Se", "8g", 0.2277, 0.2586, 0.8634]], "relaxed_in": "r²SCAN+rVV10", "starting_structure": "a calculated one from the Alexandria database"}, "values": {"host_band_gap_eV": 1.77, "stable_charges": [1, 0, -1], "transition_levels": [{"charges": "+1/0", "above_valence_band_eV": 0.94, "below_conduction_band_eV": 0.83}, {"charges": "0/-1", "above_valence_band_eV": 0.97, "below_conduction_band_eV": 0.8}], "formation_energy_with_fermi_level_at_valence_band_top_eV": {"+1": 0.47, "0": 1.4, "-1": 2.38}, "formation_energy_with_fermi_level_in_mid_gap_eV": 1.35, "growth_for_these_energies": {"favours_the_defect": "most", "chemical_potentials_from_elements_at_0_K_eV": {"F": -3.38, "Se": -0.37}, "in_equilibrium_with": ["the phases into which the crystal would decompose, in its place", "solid SnSe₂ from the Materials Project", "solid Sn₃F₈ from the Materials Project", "solid SnSe from the Materials Project"]}, "unpaired_electrons": {"+1": 0, "0": 1, "-1": 0}, "capture_of_a_carrier": {"charge_before": 0, "captures": "hole", "zero_phonon_line_eV": 0.94, "relaxation_energy_eV": 0.67, "mean_phonon_energy_meV": 11, "huang_rhys_factor": 59.2, "classical_barrier_to_nonradiative_capture_eV": 0.03, "emission_peak_if_radiative_eV": null, "emission_width_at_300_K_eV": null}}, "ground_state": {"method": "r²SCAN+rVV10", "program": "our DFT code", "energy_above_hull_meV_per_atom": 27, "magnetic_order": "none"}, "notes_on_the_results": {"notes": ["Aligned by the mean electrostatic potential, HSE06's valence-band top lies 0.29 eV below r²SCAN+rVV10's, and its conduction-band bottom 0.23 eV above r²SCAN+rVV10's, whose gap is 1.25 eV with the supercell's settings. These values leave out spin–orbit coupling, which narrows the ground state's gap by 0.11 eV. Unless it is said below, a deep level stays put while those edges move, so its depth changes by that edge's shift.", "At a charge of +1, it has 1 Sn at 2.00 Å, where Se had 2 Zn at 2.46 Å and 1 Sn at 2.55 Å (of which 2 Zn are now 2.90 to 2.98 Å away), and lies 0.8 Å off the site. At a charge of 0, with one unpaired electron and 55% of the atoms' spin on one Sn and one Se, it has 2 Zn at 2.06 Å and 1 Sn at 2.68 Å, where Se had 2 Zn at 2.46 Å and 1 Sn at 2.55 Å, and lies 0.9 Å off the site. At a charge of −1, it has 2 Zn at 2.00 Å, where Se had 2 Zn at 2.46 Å and 1 Sn at 2.55 Å (of which 1 Sn is now 2.83 Å away), and lies 1.1 Å off the site.", "These energies put the crystal 27 meV per atom above its competing phases of other formulas, which is within the functional's error, so it is taken as level with them, which narrows the chemical potentials' range or fixes them.", "At a charge of 0 the defect can capture a hole from the valence-band top, which frees 0.94 eV. The atoms then move, by 8.7 amu^½ Å in mass-weighted distance, and give 0.67 eV to phonons, so the emission peaks at 0.26 eV. Of that relaxation, 0.04 eV is the correction for the cell's size, mostly for the ions' polarisation beyond it. The motion and its forces are only those within the cell. By the forces that set off that motion, the phonons' mean energy is 11 meV, and so the Huang–Rhys factor is 59. That makes the band 0.21 eV wide at half its height in the cold, and 0.44 eV at 300 K. The two states' parabolas cross 0.03 eV up, which is the classical barrier to capture without light. Any error in HSE06's gap passes into these energies. Stiff modes rule the phonons' mean energy, so the Huang–Rhys factor is a lower bound. By these energies so much of what the capture frees goes to phonons that it would hardly give light, so its peak and width are only for information. In our tests in GaN, this method's emission peaks were 0.15 to 0.9 eV too low.", "The charge 0 is stable by only 0.02 eV, which is within this method's error, so it may not be stable at all. Only the nearest neighbours are listed, so longer bonds may be left out.", "Another form of this crystal is 2 meV per atom lower, so this one may be unstable to a distortion that this supercell can't hold."], "on_the_method": {"known_error": "Twenty donors' levels were 0.15 eV from measured ones on average, but the seven deeper than 0.1 eV were 0.4 off and the worst 1.4; formation energies were 0.5 eV off for Schottky and Frenkel pairs, nearly all in halides, and a like calculation of neutral oxygen vacancies was 0.8 eV off."}}, "run_times": {"this_property": ["Our DFT code, r²SCAN single point, 2 runs (7 atoms): 6 s (4×4×4 k-mesh) and 11 s (245 k-points) on 4 vCPUs (AMD EPYC).", "Our DFT code, r²SCAN single point with band energies, 3 runs (7 atoms): from 7 s (4×4×4 k-mesh, bands at 3 k-points) to 11 s (4×4×4 k-mesh, bands at 49 k-points) on 4 vCPUs (AMD EPYC), summing to 26 s.", "Our DFT code, HSE06 single point with band energies (7 atoms, 5×5×5 k-mesh, bands at 2 k-points): 86 s on 16 vCPUs (AMD EPYC).", "Our DFT code, r²SCAN DFPT Γ-point phonons, permittivity and Born charges with their ground state (7 atoms, 128 k-points, further k-points of its own for the field's response): 49 s on 16 vCPUs (AMD EPYC).", "pydefect, finite-size charge corrections, 12 runs: 2 to 3 s each on 4 vCPUs (AMD EPYC), summing to 25 s.", "Its runs, timed or not, include those on the perfect crystal, and any on an element, but not those behind its hull of competing phases."]}}